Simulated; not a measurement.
{"formula": "CdZnSe2", "space_group": "Cm", "property": "point defect", "of": {"defect": "Li on Cd's site", "site": ["Cd", "2a", 0, 0, 0]}, "method": {"name": "r²SCAN+rVV10 supercell at one k-point, searched from several starting structures in PBEsol, corrected for its size, and set against HSE06's band edges", "program": "VASP 6.6.1, with our DFT code for the band edges and the permittivity, and pydefect 0.10.1 for the correction", "known_error": "Twenty-four acceptors' levels were 0.26 eV from measured ones on average, and mostly too deep; formation energies were 0.5 eV off for Schottky and Frenkel pairs, nearly all in halides, and a like calculation of neutral oxygen vacancies was 0.8 eV off."}, "notes": ["Only the nearest neighbours are listed, so longer bonds may be left out.", "The remaining notes are on the crystal's structure and ground state.", "The gap in r²SCAN+rVV10 is typically 20 to 30% too narrow, by our tests."], "structure": {"cell": {"a": 13.726, "b": 4.123, "c": 7.23, "beta": 99.62}, "sites": [["Cd", "2a", 0, 0, 0], ["Cd", "2a", 0.2438, 0, 0.7335], ["Zn", "2a", 0.4926, 0, 0.484], ["Zn", "2a", 0.7485, 0, 0.2447], ["Se", "2a", 0.1949, 0, 0.0709], ["Se", "2a", 0.4381, 0, 0.7878], ["Se", "2a", 0.6731, 0, 0.5285], ["Se", "2a", 0.9295, 0, 0.3179]], "relaxed_in": "r²SCAN+rVV10", "starting_structure": "a calculated one from the Alexandria database"}, "values": {"host_band_gap_eV": 1.85, "stable_charges": [0, -1], "transition_levels": [{"charges": "0/-1", "above_valence_band_eV": 0.06, "below_conduction_band_eV": 1.79, "kind": "shallow acceptor"}], "formation_energy_with_fermi_level_at_valence_band_top_eV": {"+1": 1.38, "0": 1.0, "-1": 1.06}, "formation_energy_with_fermi_level_in_mid_gap_eV": 0.14, "growth_for_these_energies": {"favours_the_defect": "most", "chemical_potentials_from_elements_at_0_K_eV": {"Li": -2.13, "Cd": -1.45}, "in_equilibrium_with": ["the phases into which the crystal would decompose, in its place", "elemental Se", "solid ZnSe from the Materials Project", "solid Li₂Se from the Materials Project"]}}, "ground_state": {"method": "r²SCAN+rVV10", "program": "our DFT code", "energy_above_hull_meV_per_atom": 10, "magnetic_order": "none"}, "notes_on_the_results": {"notes": ["Charges from +1 to −1 were calculated, in a supercell of 48 atoms whose images lie 11.0 Å apart. There, at one mean-value k-point, away from Γ, VASP relaxed eight defect structures with PBEsol, and then, with r²SCAN+rVV10, the best at each charge that the defect held. A relaxation stops, often at its first step in the second functional, once it is predicted to gain under 4 meV more in the first or 8 meV in the second, and that gain is counted. One that runs out of steps may have up to 50 meV left. The size correction (after Kumagai and Oba) uses a static permittivity of 9.7 to 9.8 by axis. Of two sites it is on the one that is lowest at a charge of −1, by 0.00 eV in PBEsol. Its other charges were started only there, and on another site its levels may differ.", "Aligned by the mean electrostatic potential, HSE06's valence-band top lies 0.29 eV below r²SCAN+rVV10's, and its conduction-band bottom 0.25 eV above r²SCAN+rVV10's, whose gap is 1.30 eV with the supercell's settings. Unless it is said below, a deep level stays put while those edges move, so its depth changes by that edge's shift.", "The level (0/−1) is shallow: no deeper state of its hole was found by a search that began in PBEsol, and a hydrogen-like model with a calculated band mass of 0.4 free-electron masses binds it by roughly 0.057 eV. No positive state was found to be stable in the gap (though the crossing (+1/−1) lies only 0.16 eV inside the valence band).", "At a charge of −1, it has 4 Se at 2.51 Å, where Cd had 4 Se at 2.63 Å.", "At a charge of +1 it or the atoms near it can rearrange, but the best such structure that was found misses being stable by 0.38 eV where it comes nearest: it has 4 Se at 2.42 to 2.56 Å, where Cd had 4 Se at 2.63 Å, and lies 0.5 Å off the site, and 2 Se atoms have moved 0.9 Å off their sites.", "These energies put the crystal 10 meV per atom above its competing phases of other formulas, which is within the functional's error, so it is taken as level with them, which narrows the chemical potentials' range or fixes them.", "With the Fermi level less than 0.79 eV below the conduction-band bottom its energy is below zero, so it would form until it had pushed the Fermi level back.", "The remaining notes are on the crystal's structure and ground state.", "Another structure of this formula, one built by analogy in space group I-42d, lies 5 meV per atom below the crystal."]}, "run_times": {"this_property": ["Our DFT code, r²SCAN single point, 2 runs (8 atoms): 9 s (48 k-points) and 24 s (200 k-points) on 4 vCPUs (AMD EPYC).", "Our DFT code, r²SCAN single point with band energies, 3 runs (8 atoms): from 8 s (48 k-points, bands at 5 k-points) to 26 s (48 k-points, bands at 108 k-points) on 4 vCPUs (AMD EPYC), summing to 51 s.", "Our DFT code, HSE06 single point (8 atoms, 80 k-points): 1.8 min on 16 vCPUs (AMD EPYC).", "Our DFT code, r²SCAN DFPT Γ-point phonons, permittivity and Born charges with their ground state (8 atoms, 128 k-points, 363-point k-mesh for the density and further k-points of its own for the field's response): 2.2 min on 16 vCPUs (AMD EPYC).", "pydefect, finite-size charge corrections, 7 runs: 2 s each on 4 vCPUs (Intel Xeon), summing to 14 s.", "Its runs, timed or not, include those on the perfect crystal, and any on an element, but not those behind its hull of competing phases."]}}